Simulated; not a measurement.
{"formula": "Ti7In5", "space_group": "C2/m", "property": "Bader charges", "method": {"name": "r²SCAN, with Bader's analysis of the density", "program": "our DFT code", "known_error": "In our tests on over 100 crystals, our DFT code's and VASP's mean charges of an element differed by 0.01 e in the median, and by about 0.3 e at most, in perchlorates, where our DFT code's match a calculation with all the electrons."}, "notes": ["Sites are numbered by element in the order of the structure's list, and are given only where an element's atoms differ by 0.05 e or more.", "A Bader charge is not an oxidation state: in a salt it's usually smaller, and in an alloy it also counts how the atoms share the space.", "Our own script averages the atoms' charges, and gives any maximum of the density on a bond between two like atoms of a non-metal or metalloid to those atoms.", "Electrons between the atoms, as in an electride, count as an atom's unless the density has a maximum there.", "The remaining notes are on the crystal's structure and ground state.", "r²SCAN can give a metal moments that are too large, or that the real one lacks, and can choose the wrong order."], "caution": "The crystal's structure or ground state is in some doubt; see the notes after the results.", "values": {"mean_charges_e": {"Ti": 0.64, "In": -0.9}, "charges_of_unlike_sites_e": {"Ti1": 0.74, "Ti2": 0.7, "Ti3": 0.6, "Ti4": 0.59, "In1": -1.11, "In2": -0.87, "In3": -0.83}, "mean_basin_volumes_Å3": {"Ti": 15.0, "In": 25.1}}, "structure": {"cell": {"a": 13.224, "b": 4.041, "c": 9.744, "beta": 117.65}, "sites": [["Ti", "2a", 0, 0, 0], ["Ti", "4i", 0.0807, 0, 0.7389], ["Ti", "4i", 0.1592, 0, 0.4829], ["Ti", "4i", 0.4147, 0, 0.7509], ["In", "2d", 0, 0.5, 0.5], ["In", "4i", 0.2494, 0, 0.264], ["In", "4i", 0.3417, 0, 0.0093]], "relaxed_in": "r²SCAN", "starting_structure": "a calculated one from the Alexandria database"}, "ground_state": {"method": "r²SCAN", "program": "our DFT code", "energy_above_hull_meV_per_atom": 97, "magnetic_order": "antiferromagnetic", "kind_of_order_is_decided_in_this_method": false}, "notes_on_the_results": {"notes": ["The remaining notes are on the crystal's structure and ground state.", "The magnetic order is undecided, since the lowest states are too close to rank with confidence."]}, "run_times": {"this_property": ["Our DFT code, r²SCAN single point with Bader charges (24 atoms, 288 k-points, spin-polarised): 2.7 min on 16 vCPUs (Intel Xeon)."]}}